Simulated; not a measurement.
{"formula": "Ca3Ni6Pd2Pt", "space_group": "R-3m", "property": "relaxed structure and formation energy", "method": {"name": "r²SCAN", "program": "dft", "known_error": "On magnetic metals in our tests, it missed measured formation enthalpies by 0.08 eV per atom and volumes by 2% on average. Its competing phases and elements may have used any of our builds. Put on one zero, their energies agreed within 0.13 meV per atom in nine of ten, but about one magnetic run in fifty ended in another state."}, "notes": ["A learned potential took the relaxation's first steps, and DFT finished it. No distortion of lower symmetry was looked for, except any that an order of spins or orbitals brings, so the crystal may be unstable against one.", "The values with spin–orbit coupling rest on a further run, with no atom moved and the spins started along c. All the others leave it out.", "The hull is built from a list of measured and predicted phases of these elements, in the same method. Most of those were relaxed by a learned potential and then loosely by DFT, which in a few left the potential's cell as it was.", "In our tests the cohesive energies of 22 transition metals missed by 0.4 eV per atom on average, and a compound carries its elements' errors in proportion.", "The states at the Fermi level are averaged over about 0.1 eV.", "A label such as Ca1 counts that element's sites, in the structure's order.", "Our list of phases has no other structure of this formula, so none was compared.", "r²SCAN can give a metal moments that are too large, or that the real one lacks, and can choose the wrong order."], "caution": "Some of these results are doubtful; see the notes after them.", "values": {"formation_energy_eV_per_atom": -0.336, "energy_above_hull_meV_per_atom": 55, "cohesive_energy_eV_per_atom": 4.34, "band_gap_eV": 0.0, "states_at_fermi_level_per_eV_per_atom": 0.57, "unenhanced_sommerfeld_coefficient_mJ_per_K2_per_mol_of_atoms": 1.34, "density_g_per_cm3": 7.85, "volume_Å3_per_atom": 15.52, "magnetic_order": "ferromagnetic", "kind_of_order_is_decided_in_this_method": false, "net_moment_μB_per_formula_unit": 2.85, "formation_energy_with_spin_orbit_eV_per_atom": -0.331, "band_gap_with_spin_orbit_eV": 0.0, "states_at_fermi_level_with_spin_orbit_per_eV_per_atom": 0.57, "dimensions_of_bonding": 3, "is_polar": false, "nearest_neighbours_Å": {"Ni–Ni": 2.5, "Ni–Pd": 2.54, "Ni–Pt": 2.59, "Ca–Ni": 2.9, "Ca–Pd": 2.9}, "neighbours": {"Ca1": "6 Pd at 2.90 Å, 12 Ni at 3.29 Å and 2 Ca at 3.56 Å", "Ca2": "9 Ni (6 at 2.90 and 3 at 3.18 Å), 3 Pt at 2.99 Å and 4 Ca (3 at 3.22 and 1 at 3.56 Å)", "Ni": "4 Ni (2 at 2.50 and 2 at 2.53 Å), 2 Pd at 2.54 and 2.59 Å, 1 Pt at 2.59 Å and 5 Ca (2 at 2.90, 1 at 3.18 and 2 at 3.29 Å) [icosahedron]", "Pd": "6 Ni (3 at 2.54 and 3 at 2.59 Å), 3 Ca at 2.90 Å and 3 Pd at 2.90 Å", "Pt": "6 Ni at 2.59 Å and 6 Ca at 2.99 Å [icosahedron]"}, "lowest_mixture_of_other_formulas": [{"formula": "Ni", "share_of_atoms": 0.5}, {"formula": "Ca3Pt2", "space_group": "R-3", "share_of_atoms": 0.208, "formation_energy_eV_per_atom": -0.911, "structure_is_from": "the Materials Project"}, {"formula": "CaPd", "space_group": "Cmcm", "share_of_atoms": 0.167, "formation_energy_eV_per_atom": -0.67, "structure_is_by_analogy": true}, {"formula": "CaPd2", "space_group": "Fd-3m", "share_of_atoms": 0.125, "formation_energy_eV_per_atom": -0.716, "structure_is_from": "the Materials Project"}], "energy_above_that_mixture_meV_per_atom": 55}, "structure": {"cell": {"a": 5.029, "c": 25.504}, "sites": [["Ca", "3a", 0, 0, 0], ["Ca", "6c", 0, 0, 0.1395], ["Ni", "18h", 0.1656, 0.8344, 0.2504], ["Pd", "6c", 0, 0, 0.3325], ["Pt", "3b", 0, 0, 0.5]], "relaxed_in": "r²SCAN", "before_relaxation": {"source": "a calculated one from the Open Quantum Materials Database", "space_group": "R-3m", "cell": {"a": 5.073, "c": 25.5}, "sites": [["Ca", "3a", 0, 0, 0], ["Ca", "6c", 0, 0, 0.1398], ["Ni", "18h", 0.1654, 0.8346, 0.2496], ["Pd", "6c", 0, 0, 0.3326], ["Pt", "3b", 0, 0, 0.5]]}}, "notes_on_the_results": {"notes": ["The formation energy is relative to fcc Ca, ferromagnetic fcc Ni, fcc Pd (ferromagnetic in r²SCAN, unlike the real metal; the moments lower that metal by about 10 meV per Pd atom) and fcc Pt.", "The magnetic order is undecided, since the lowest states are too close to rank with confidence."]}, "run_times": {"relaxation_and_ground_state": ["The learned potential PET-OMat, first guess at the structure, which DFT may not use (12 atoms): 11 s on 4 vCPUs (AMD EPYC).", "r²SCAN single point, 4 runs (12 atoms): from 22 s (49 k-points, spin-polarised) to 92 s (256 k-points, spin-polarised, light settings) on 4 vCPUs (Intel Xeon), summing to 3.3 min.", "r²SCAN single point, 14 runs (spin-polarised): from 11 s (12 atoms, 256 k-points, light settings) to 70 s (24 atoms, 128 k-points, light settings) on 16 vCPUs, summing to 6.6 min.", "r²SCAN relaxation (12 atoms, 242 k-points, spin-polarised, 5 steps): 15 s on 16 vCPUs (AMD EPYC).", "r²SCAN single point, 2 runs (24 atoms, 128 k-points, spin-polarised, light settings): 55 s to 5.7 min each on 16 vCPUs (AMD EPYC).", "r²SCAN single point with band energies (12 atoms, 512 k-points, bands at 150 k-points, spin-polarised): 25 s on 16 vCPUs (AMD EPYC).", "r²SCAN single point with density of states (12 atoms, 108 k-points, 864-point k-mesh for the density of states, spin-polarised): 11 s on 16 vCPUs (AMD EPYC).", "r²SCAN+SOC single point with density of states (12 atoms, 108 k-points, 864-point k-mesh for the density of states): 47 s on 16 vCPUs (AMD EPYC).", "Together these used 4.2 vCPU-hours."]}}